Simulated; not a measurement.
{"formula": "TbTaO4", "space_group": "P2/c", "property": "dielectric response", "method": {"name": "r²SCAN perturbation theory, at 0 K", "program": "our DFT code", "known_error": "In our tests against measurements, in r²SCAN, electronic permittivities under 5, in transition metals' compounds, were typically 10% off (4 crystals), and static ones under 20 were 4% off (85, mostly measured at room temperature); in oxides with 4f in the core, three electronic ones were within 7% and four static ones under 30 were 1 to 22% off."}, "notes": ["The indices and the reflectance, at normal incidence, hold well below the gap and above the vibrations, and the polarisability is by Clausius and Mossotti's relation. A single permittivity is a mean over directions, and the single index and the reflectance follow from the mean electronic permittivity. The principal indices are listed lowest first, and the birefringence is their spread.", "Tensors have x along a and y in the plane of a and b, and a Born tensor is that of the atom at its site's listed position, with a row for each direction of the field. An element's sites are numbered in the structure's order.", "The listed frequencies are harmonic, at Γ and transverse, with each degenerate set given once. Stability away from Γ wasn't calculated.", "The values leave out spin–orbit coupling.", "The remaining notes are on the crystal's structure and ground state.", "Tb is calculated as trivalent, with its 4f electrons held in the core, so their moment and levels are left out. Its PAW file is pslibrary's, regenerated with an added f projector that was set by agreement with VASP.", "Tb's filled 4f level can really lie above the anions' bands, and narrow the gap greatly.", "The gap in r²SCAN is usually too narrow, unless a real 4f level lies inside it.", "The ground state's values with spin–orbit coupling are our DFT code's without it, plus the changes that VASP finds in r²SCAN, since our DFT code can't add it with our PAW files that hold 4f electrons in the core."], "values": {"static_permittivity": 15.4, "electronic_permittivity": 4.33, "ionic_permittivity": 11.1, "refractive_index": 2.08, "principal_refractive_indices": [2.046, 2.057, 2.14], "birefringence": 0.094, "reflectance_below_the_gap": 0.123, "electronic_polarisability_Å3_per_formula_unit": 9.31, "static_permittivity_tensor": [[19.1, 0, 3.2], [0, 13.1, 0], [3.2, 0, 14.1]], "electronic_permittivity_tensor": [[4.48, 0, 0.17], [0, 4.23, 0], [0.17, 0, 4.29]], "born_charges_e": [{"site": "Tb", "mean": 4.22, "tensor": [[4.66, 0, 0.16], [0, 3.88, 0], [0.17, 0, 4.11]]}, {"site": "Ta", "mean": 5.51, "tensor": [[5.62, 0, 0.4], [0, 5.51, 0], [0.49, 0, 5.4]]}, {"site": "O1", "mean": -2.45, "tensor": [[-2.59, -1.09, -0.84], [-1.14, -2.59, -0.31], [-0.92, -0.3, -2.16]]}, {"site": "O2", "mean": -2.42, "tensor": [[-2.55, 0.1, 0.57], [0.02, -2.1, -0.51], [0.59, -0.5, -2.6]]}], "infrared_active_frequencies_cm-1": [142, 145, 165, 200, 264, 269, 303, 323, 384, 413, 532, 544, 613, 657, 797], "permittivity_that_each_adds": [0.42, 0.61, 1.9, 1.54, 0.99, 0.01, 1.96, 0.08, 1.04, 0.73, 0.81, 0.04, 0.34, 0.58, 0.05], "other_optical_frequencies_cm-1": [110, 113, 126, 148, 179, 183, 231, 280, 281, 350, 418, 424, 505, 506, 656, 663, 691, 815], "highest_polar_longitudinal_frequency_cm-1": 832}, "structure": {"cell": {"a": 5.13, "b": 5.462, "c": 5.323, "beta": 96.57}, "sites": [["Tb", "2e", 0, 0.2352, 0.25], ["Ta", "2f", 0.5, 0.6945, 0.25], ["O", "4g", 0.252, 0.0838, 0.6008], ["O", "4g", 0.2684, 0.4381, 0.9902]], "relaxed_in": "r²SCAN", "starting_structure": "a calculated one from the Materials Project"}, "ground_state": {"method": "r²SCAN", "program": "our DFT code", "energy_above_hull_meV_per_atom": 0, "magnetic_order_without_4f_moments": "none"}, "notes_on_the_results": {"notes": ["Of the 11.1 that the ions add to the mean permittivity, 1.96 comes from the vibration at 303 cm⁻¹ (kinetic energy 87% O and 11% Ta), 1.90 from that at 165 cm⁻¹ (41% Tb, 35% O and 24% Ta) and 1.54 from that at 200 cm⁻¹ (90% O). The lowest vibration that adds 0.1 or more is at 142 cm⁻¹ (58% Tb and 38% Ta), and adds 0.42. The polar vibrations' mean frequency, weighted by what each adds and taken over inverse squares, is 230 cm⁻¹.", "The lowest optical vibration's kinetic energy is 54% Tb and 43% Ta, and the highest one's 97% O.", "The structure's symmetry forbids piezoelectricity."]}, "run_times": {"this_property": ["Our DFT code, r²SCAN DFPT Γ-point phonons, permittivity and Born charges with their ground state (12 atoms, 72 k-points, 288-point k-mesh for the field's response in a reduced basis, 8×8×8 k-mesh for the sum of the electric susceptibility): 2.9 min on 16 vCPUs (AMD EPYC)."]}}